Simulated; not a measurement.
{"formula": "Ac2HgO2", "space_group": "I4/mmm", "property": "optical response and colour of a metal", "method": {"name": "r²SCAN+rVV10", "program": "dft", "known_error": "In our tests on 21 metals, its reflectance near 633 nm missed the measured one by 4 percentage points in the median, but by 19 to 28 in copper, TiN and AuAl₂, and in an earlier test by 38 in VN."}, "notes": ["The spectrum is that of independent particles, without local fields or spin–orbit coupling. The free electrons' damping isn't calculated, but taken as 0.1 eV. The transitions between bands are smeared by 0.1 eV, and their lifetimes, which would smooth peaks and dips, are left out.", "A reflectance is a flat surface's at normal incidence, and the colour is that of its mirror reflection in daylight. They and ε are means over polarisations. The film is free-standing and has that mean ε, and the sunlight is AM1.5G. The sphere is far smaller than the wavelength, and a value for a range is a mean over photon energy. The dip is the lowest clear local minimum from 390 to 750 nm, and its place is only rough.", "The lowest plasmon is taken as the first energy at which ε₁ rises through zero with an ε₂ under 2, or under 5 if that zero is sharp. The strongest peak of energy loss can lie far higher."], "structure": {"cell": {"a": 4.268, "c": 13.41}, "sites": [["Hg", "2a", 0, 0, 0], ["Ac", "4e", 0, 0, 0.3433], ["O", "4d", 0, 0.5, 0.25]], "relaxed_in": "r²SCAN+rVV10", "starting_structure": "a calculated one from the Alexandria database"}, "values": {"unscreened_plasma_energy_of_free_electrons_eV": 3.5, "least_unscreened_plasma_energy_over_polarisations_eV": 2.18, "polarisation_of_plasmon_and_onset": "across c", "lowest_plasmon_eV": 2.01, "interband_onset_eV": null, "width_of_clear_window_above_plasmon_eV": 0.03, "reflectance_percent": {"450 nm": 19, "550 nm": 13, "633 nm": 29, "650 nm": 45}, "permittivity_at_633_nm": {"ε1": 0.74, "ε2": 0.72}, "dip_in_reflectance": {"wavelength_nm": 600, "reflectance_percent": 10}, "interband_ε2": {"0.5 eV": 32, "0.75 eV": 15, "1 eV": 5.9, "1.25 eV": 2.6, "1.5 eV": 1.5, "2 eV": 0.73, "3 eV": 1.8, "5 eV": 4.8}, "colour_CIELAB": {"L*": 44, "a*": 17, "b*": -10, "C*": 20}, "sunlight_absorbed_by_an_opaque_piece_percent": 53, "daylight_through_a_10_nm_film_percent": 85, "width_of_hyperbolic_range_eV": 0.23, "absorption_of_a_small_sphere_in_water_um2_per_um3": {"400 to 700 nm": 21, "700 to 1350 nm": 28}, "mean_interband_ε2_from_800_to_2500_nm": 9.8}, "ground_state": {"method": "r²SCAN+rVV10", "program": "dft", "energy_above_hull_meV_per_atom": 0, "magnetic_order": "none"}, "notes_on_the_results": {"notes": ["The free electrons' plasma energy is 3.50 eV (4.0 across c and 2.2 along c). The plasmon is given for light polarised across c, where the crystal conducts best. With the transitions between bands, the lowest plasmon lies at 2.01 eV, where that polarisation's ε₁ rises through zero and ε₂, with the free electrons' part, is 0.98. By axis, the lowest plasmons are: 2.01 eV across c and none under 8 eV (a zero at 1.29 eV is too damped) along c.", "Up to 8 eV, the mean ε₂ of the transitions between bands has local peaks of 2.7 at 2.8 eV and 7.9 at 4.4 eV. For light polarised across c, the ε₂ of the transitions between bands is already over 1 at 0.3 eV, the lowest energy that is looked at, so no onset is given. But it falls under 1 higher up. Counting only energies below 5 eV, it stays there longest from 3.16 eV, and that stretch ends at 3.81 eV. It stays under 1 from the plasmon up to 2.04 eV, which is a clear window of 0.03 eV, less than the transitions are smeared by.", "At 633 nm, by axis, ε is −0.58 + 0.74i across c and 3.4 + 0.69i along c. Depending on the polarisation, it reflects 39% across c and 9% along c, a contrast of 30 points.", "Between 0.5 and 5 eV, a small sphere of it in water absorbs with its most prominent peak at 1.74 eV, where its cross-section for each volume is 172 μm² per μm³ and ε is −3.5 + 0.73i for the polarisation that absorbs most. The sphere's plasmon needs ε₁ near −3.5 and a small ε₂.", "From 1.71 eV to 1.94 eV the crystal is hyperbolic: ε₁ is negative for one polarisation and positive for another, and in both larger in size than ε₂. The loss matters least at 1.80 eV, where ε is −2.7 + 0.65i across c and 2.2 + 0.49i along c. Its lower end is set by the positive ε₁, and just beyond it ε is 1.2 + 1.2i along c. Its upper end is set by the negative ε₁, and just beyond it ε is −0.70 + 0.72i across c.", "The remaining notes are on the crystal's structure and ground state.", "Spin–orbit coupling takes the ground state's density of states at the Fermi level from 0.47 to 0.35 per eV per atom."]}, "run_times": {"this_property": ["r²SCAN+rVV10 single point with independent-particle optics (5 atoms, 512 k-points, 59 empty bands, k·p interpolation between the k-points): 11 min on 4 vCPUs (AMD EPYC)."]}}